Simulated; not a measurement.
{"material": "amorphous ZrO₂", "defect": "interstitial B", "method": "These results are calculated by density functional theory, in the hybrid HSE06 unless a key names another functional. The film is modelled by 6 periodic cells, with no surface, which were chosen from 12 for a low energy and a wide gap. First the learned potential PET-MAD-S 1.6 quenched them from the melt at about 70 K/ps, with springs to keep hot anions from pairing. r²SCAN then aged each by keeping whichever of over 100 local disturbances lowered it, and r²SCAN+rVV10 relaxed it to zero stress. Plain r²SCAN then relaxed its atoms once more. Each site is a random hollow of a cell. The film only relaxes about the defect, and isn't melted or annealed with it, so an impurity that was there during growth may be bonded otherwise. The search can move the defect by a bond or more, and to another place at each charge. Our plane-wave PAW DFT code relaxed each charge at fixed volume and spin, first in r²SCAN (500 eV) from distorted starts and from the neighbouring charges' structures, and then in HSE06 (450 eV) from the best of those, at Γ. Spin–orbit coupling and zero-point motion are left out. Charged cells have Kumagai and Oba's correction, and vertical levels that of Gake et al., both in our own code, with the film's dielectric constants from perturbation theory in r²SCAN, at Γ in one to three of its cells.", "known_error": "In our tests, mostly on vacancies, H and main-group guests in oxides and nitrides, a site's thermodynamic level in HSE06 moved by 0.05 eV in VASP at the same structures (root mean square), by 0.2 in a cell four times as large, and by 0.2 with 60% more starts, which moved a mean of six sites by 0.1. Most hardly moved, and a few by 1 eV or more. Those starts moved HSE06's vertical levels by 0.4 eV, and formation energies in both HSE06 and r²SCAN by 0.2, apart from two sites in Si₃N₄. Where we compared them, HSE06's gaps of such cells lay from about 1.5 eV under measured ones (SiO₂ and AlN) to about 1 over (Nb₂O₅), so whether a level near an edge is in a real film's gap isn't settled.", "check_against_measurements": "In HSE06, eleven vertical levels in amorphous oxides were 0.9 eV from measured absorption, photoemission and detrapping energies (root mean square), which misses our bar of 0.6, though an absorption also has the attraction that these leave out. The error in a change was 1.2 eV, against 2.1 for predicting none. HSE06's thermodynamic levels in two silicate glasses failed against redox potentials in melts: under 80% of pairs were in order, and changes were worse than predicting none. A melt compensates each charge and these cells don't, and the errors follow the defect's charge, by about 1 eV for each unit.", "definitions": "A level is the Fermi level at which two relaxed charges are equal in energy, whatever barrier lies between them. A vertical level keeps the atoms of its first charge, and has no attraction between electron and hole. Each method's edges are its own highest filled and lowest empty levels of the same cell with nothing added. They can be tail states, and they and the film's own traps can lie on the miscoordinated atoms that a fast quench leaves. U is the level at which a charge gains an electron less that at which it loses one. It is given only at sites where every carrier is on or beside the defect, and the spin on the B changes in both steps with no bond between anions made or broken, so its mean needn't be the difference of the mean levels. A carrier counts as spread if under about half of it lies in a sphere of 15 atoms' volume. So small a cell can't hold a shallow, hydrogen-like state. A state with no unpaired electron is spin-restricted. Each method has its own state of each charge, which is the lowest that it found, except that one with a spread carrier has to be 0.7 eV lower to count, and one with a carrier trapped elsewhere 0.5 eV. Charges that weren't tried can be lower, as the film itself can trap further carriers. A bond is any contact within 0.45 Å of the covalent radii's sum that no third atom bridges at over 80°. Formation energies have the Fermi level at the method's own valence edge, and exchange atoms with α-rhombohedral B. They leave out what the glass itself gained, where undoing the defect shows a gain. If the B held all the change, its formal valence would be the charge. An atom's spin or share is that in its Voronoi cell.", "charges_tried": ["+3", "+2", "+1"], "site": "6 of 6", "place_angstrom": [9.9, 10.9, 1.25], "the_host_cells_atoms_by_number_of_bonds_in_r2scan": {"O": {"2": 3, "3": 46, "4": 23}, "Zr": {"5": 1, "6": 15, "7": 19, "8": 1}}, "structure_before_relaxing_made_from_the_r2scan_host": {"lattice_angstrom": [[10.994, 0.081, 0.074], [0.081, 10.905, 0.126], [0.074, 0.126, 11.398]], "positions_angstrom": {"O1": [4.86, 6.27, 2.72], "O2": [1.33, 9.78, 9.16], "O3": [1.56, 4.63, 2.19], "O4": [8.63, 9.08, 5.44], "O5": [1.15, 8.59, 0.86], "O6": [3.17, 3.55, 7.18], "O7": [1.29, 1.63, 1.76], "O8": [3.25, 0.79, 4.55], "O9": [8.78, 1.88, 11.35], "O10": [1.94, 6.89, 8.3], "O11": [4.23, 0.2, 7.14], "O12": [4.74, 4.0, 4.58], "O13": [1.36, 8.25, 5.72], "O14": [10.68, 7.02, 3.38], "O15": [9.12, 9.49, 0.29], "O16": [6.85, 5.17, 5.95], "O17": [9.93, 2.84, 2.06], "O18": [4.96, 5.86, 8.53], "O19": [7.55, 9.6, 9.31], "O20": [2.74, 5.62, 5.71], "O21": [7.05, 10.8, 6.62], "O22": [7.15, 7.21, 10.56], "O23": [6.08, 8.7, 4.34], "O24": [2.41, 1.27, 8.63], "O25": [8.53, 10.79, 3.04], "O26": [8.61, 3.41, 7.22], "O27": [5.68, 0.13, 3.44], "O28": [7.58, 5.42, 1.07], "O29": [0.25, 1.06, 4.26], "O30": [7.29, 3.99, 10.38], "O31": [9.87, 10.48, 9.27], "O32": [3.7, 9.11, 5.3], "O33": [3.99, 8.4, 8.26], "O34": [10.1, 6.32, 1.08], "O35": [4.88, 6.81, 5.82], "O36": [9.74, 4.17, 11.08], "O37": [2.22, 6.03, 0.09], "O38": [5.79, 3.35, 7.77], "O39": [5.4, 1.76, 5.48], "O40": [8.26, 4.4, 3.23], "O41": [3.13, 10.69, 11.05], "O42": [10.56, 3.95, 4.82], "O43": [4.65, 7.76, 10.76], "O44": [3.84, 3.52, 2.21], "O45": [0.65, 4.57, 8.17], "O46": [1.56, 3.14, 10.99], "O47": [7.77, 1.54, 8.84], "O48": [0.28, 0.12, 0.01], "O49": [0.97, 2.34, 6.91], "O50": [8.19, 2.13, 5.07], "O51": [9.76, 0.25, 6.69], "O52": [10.43, 7.45, 10.1], "O53": [6.68, 10.76, 0.66], "O54": [9.17, 5.47, 8.89], "O55": [4.88, 5.27, 11.4], "O56": [10.93, 6.08, 6.26], "O57": [7.51, 7.74, 2.2], "O58": [3.2, 4.48, 9.71], "O59": [2.13, 3.36, 4.54], "O60": [9.99, 8.19, 7.39], "O61": [2.49, 6.91, 3.2], "O62": [8.65, 6.5, 4.8], "O63": [4.62, 2.54, 10.69], "O64": [10.85, 9.64, 4.29], "O65": [10.77, 2.22, 9.39], "O66": [2.59, 9.57, 2.97], "O67": [6.43, 2.47, 2.07], "O68": [5.2, 10.3, 9.78], "O69": [3.85, 0.82, 1.68], "O70": [1.78, 10.8, 6.7], "O71": [5.13, 8.7, 1.71], "O72": [6.96, 8.06, 7.41], "Zr73": [1.81, 3.17, 8.94], "Zr74": [4.86, 4.76, 6.45], "Zr75": [8.81, 6.31, 2.68], "Zr76": [0.59, 2.77, 3.28], "Zr77": [10.78, 2.15, 0.3], "Zr78": [8.27, 11.0, 10.63], "Zr79": [2.06, 10.68, 1.35], "Zr80": [8.59, 9.63, 7.56], "Zr81": [4.85, 0.69, 11.36], "Zr82": [5.99, 8.37, 9.26], "Zr83": [1.09, 4.3, 6.12], "Zr84": [8.92, 3.3, 9.26], "Zr85": [1.01, 6.73, 1.73], "Zr86": [5.31, 10.55, 5.5], "Zr87": [2.97, 1.64, 6.38], "Zr88": [1.74, 10.13, 4.79], "Zr89": [10.83, 6.56, 8.28], "Zr90": [9.38, 0.24, 4.6], "Zr91": [4.16, 8.17, 3.35], "Zr92": [8.58, 4.17, 5.24], "Zr93": [4.9, 2.08, 3.3], "Zr94": [6.91, 7.29, 5.61], "Zr95": [7.09, 1.93, 6.89], "Zr96": [8.93, 6.11, 10.81], "Zr97": [6.99, 9.75, 2.47], "Zr98": [0.28, 0.51, 7.99], "Zr99": [10.95, 9.33, 10.79], "Zr100": [10.35, 7.87, 5.25], "Zr101": [8.01, 3.36, 1.32], "Zr102": [3.33, 10.3, 8.94], "Zr103": [2.94, 4.11, 0.49], "Zr104": [3.01, 7.53, 6.56], "Zr105": [3.26, 4.99, 3.58], "Zr106": [5.44, 4.09, 9.67], "Zr107": [3.37, 6.56, 9.74], "Zr108": [5.81, 6.78, 0.9], "B109": [9.9, 10.9, 1.25]}}, "gap_in_hse06_ev": 5.24, "gap_in_r2scan_ev": 4.07, "levels": [{"charges": "+3/+2", "above_valence_edge_in_hse06_ev": 4.19, "below_conduction_edge_in_hse06_ev": 1.05, "above_valence_edge_in_r2scan_ev": 3.51, "notes_on_hse06": ["Here a carrier lies mainly on the film's atoms beyond the defect's first neighbours at charge +2, in a trap that the film has anyway or that the defect made."]}, {"charges": "+2/+1", "above_valence_edge_in_hse06_ev": 4.66, "below_conduction_edge_in_hse06_ev": 0.57, "above_valence_edge_in_r2scan_ev": 3.72, "notes_on_hse06": ["Here a carrier lies mainly on the film's atoms beyond the defect's first neighbours at charge +2, in a trap that the film has anyway or that the defect made."]}], "vertical_levels": [{"from_charge": "+1", "to_charge": "+2", "above_valence_edge_in_hse06_ev": 2.17, "below_conduction_edge_in_hse06_ev": 3.07}], "states_in_hse06": [{"charge": "+3", "unpaired_electrons": 0, "lowest_of_the_charges_tried_at_fermi_levels": "below 4.19 eV", "formation_energy_in_r2scan_ev": -8.46, "correction_included_in_hse06_ev": 0.85, "bonds_of_the_added_B": "O at 1.38, O at 1.39, O at 1.41 Å", "unpaired_electrons_tried_in_either_method": [0], "starts": {"HSE06": 3, "r²SCAN": 10}, "largest_force_ev_per_angstrom": 0.013, "relaxed_positions_of_atoms_that_moved_over_0.15_angstrom": {"O2": [1.37, 9.92, 9.25], "O4": [8.68, 9.21, 5.27], "O9": [8.8, 1.4, 11.8], "O15": [9.05, 9.85, 0.37], "O16": [6.81, 5.06, 5.84], "O18": [5.14, 5.94, 8.69], "O19": [7.39, 9.38, 9.17], "O22": [7.25, 7.03, 10.55], "O25": [8.73, 10.79, 2.58], "O27": [5.89, 0.18, 3.56], "O30": [7.22, 3.64, 10.42], "O31": [9.73, 10.42, 9.19], "O33": [4.1, 8.49, 8.4], "O35": [4.88, 6.75, 6.03], "O36": [9.55, 3.95, 11.12], "O41": [3.38, 10.78, 11.22], "O43": [4.84, 7.83, 10.74], "O46": [1.47, 3.31, 10.95], "O63": [4.38, 2.78, 10.91], "O67": [6.25, 2.33, 1.83], "O68": [5.51, 11.16, 9.92], "O69": [3.81, 0.88, 1.94], "O72": [7.17, 7.86, 7.25], "Zr78": [7.72, 10.94, 10.29], "Zr81": [4.98, 1.03, 11.7], "Zr82": [6.11, 7.78, 9.06], "Zr94": [6.85, 7.12, 5.5], "Zr97": [6.87, 9.62, 2.57], "Zr99": [10.95, 9.45, 10.69], "Zr102": [3.66, 10.48, 9.17], "B109": [8.89, 10.95, 1.22]}}, {"charge": "+2", "unpaired_electrons": 1, "carriers": "some trapped elsewhere in the film", "lowest_of_the_charges_tried_at_fermi_levels": "above 4.19 eV and below 4.66 eV", "formation_energy_in_r2scan_ev": -4.95, "correction_included_in_hse06_ev": 0.47, "bonds_of_the_added_B": "O at 1.38, O at 1.39, O at 1.41 Å", "atoms_with_most_spin": [{"atom": "Zr78", "spin": 0.36, "from_the_added_atom_angstrom": 2.6, "bonds": "O at 2.01, O at 2.08, O at 2.12, O at 2.25, O at 2.31, O at 2.38, O at 2.48 Å"}, {"atom": "Zr81", "spin": 0.24, "from_the_added_atom_angstrom": 4.1, "bonds": "O at 2.02, O at 2.02, O at 2.08, O at 2.10, O at 2.14, O at 2.65 Å"}], "other_minima": [{"uncorrected_energy_over_this_in_hse06_ev": 0.07, "unpaired_electrons": 1}, {"uncorrected_energy_over_this_in_hse06_ev": 0.28, "unpaired_electrons": 1}], "unpaired_electrons_tried_in_either_method": [1], "starts": {"HSE06": 3, "r²SCAN": 23}, "largest_force_ev_per_angstrom": 0.023, "relaxed_positions_of_atoms_that_moved_over_0.15_angstrom": {"O2": [1.36, 9.91, 9.26], "O4": [8.66, 9.21, 5.29], "O9": [8.8, 1.38, 11.86], "O15": [9.05, 9.85, 0.4], "O16": [6.81, 5.08, 5.83], "O18": [5.12, 5.99, 8.69], "O19": [7.38, 9.44, 9.17], "O25": [8.72, 10.77, 2.62], "O27": [5.87, 0.17, 3.57], "O30": [7.32, 4.15, 10.13], "O33": [4.09, 8.5, 8.38], "O34": [10.09, 6.15, 1.05], "O35": [4.88, 6.77, 6.01], "O36": [9.51, 3.87, 11.15], "O41": [3.35, 10.8, 11.2], "O43": [4.8, 7.85, 10.76], "O46": [1.48, 3.3, 10.95], "O53": [6.63, 10.6, 0.84], "O54": [9.33, 5.43, 8.92], "O63": [4.43, 2.81, 10.88], "O67": [6.31, 2.36, 1.92], "O68": [5.46, 11.01, 9.88], "O69": [3.85, 0.89, 1.91], "O72": [7.17, 7.86, 7.29], "Zr78": [7.65, 11.04, 10.37], "Zr81": [5.0, 1.02, 11.61], "Zr82": [6.11, 7.88, 9.11], "Zr84": [8.94, 3.35, 9.1], "Zr94": [6.85, 7.15, 5.53], "Zr97": [6.85, 9.62, 2.59], "Zr99": [10.91, 9.45, 10.69], "Zr102": [3.61, 10.46, 9.15], "B109": [8.9, 10.92, 1.25]}}, {"charge": "+1", "unpaired_electrons": 0, "carriers": "on or beside the defect", "lowest_of_the_charges_tried_at_fermi_levels": "above 4.66 eV", "formation_energy_in_r2scan_ev": -1.23, "correction_included_in_hse06_ev": 0.15, "bonds_of_the_added_B": "O at 1.40, O at 1.43, Zr at 2.59 Å", "other_minima": [{"uncorrected_energy_over_this_in_hse06_ev": -0.31, "unpaired_electrons": 0, "carriers": "some trapped elsewhere in the film"}], "unpaired_electrons_tried_in_either_method": [0, 2], "starts": {"HSE06": 3, "r²SCAN": 30}, "largest_force_ev_per_angstrom": 0.022, "relaxed_positions_of_atoms_that_moved_over_0.15_angstrom": {"O15": [9.4, 9.96, 0.54], "O19": [7.69, 9.48, 9.34], "O25": [8.77, 10.61, 2.73], "O27": [5.84, 0.15, 3.46], "O41": [3.28, 10.57, 11.05], "O48": [0.66, 0.15, -0.32], "O63": [4.73, 2.39, 10.57], "Zr77": [10.71, 1.93, 0.37], "Zr78": [8.22, 11.09, 10.47], "Zr99": [11.12, 9.4, 10.69], "B109": [9.64, 10.83, 1.65]}}]}